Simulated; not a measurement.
{"series": "Core levels after a step on hydroxylated anatase TiO₂(001), with 4.7 terminal OH per nm²: TiBr₄ loses one Br after another, the first as it arrives from the gas", "what_changes": "the number of ligands already lost", "about": "These values are gathered from the members' own records, and the series may have further members that aren't given here. A pair of members is compared in the methods that have both. The methods disagree on it if two put it in opposite orders, each by more than any stated margin, and it's otherwise too close to tell if one is within that margin. Signs are counted likewise. A percentage is null where the mean size is within the margin. Agreement between methods doesn't show that they're right.", "quantities": [{"quantity": "Ti 2p3/2 binding energy from the clean face's vacuum level, in eV", "methods_and_checks": ["Plane-wave PAW DFT in VASP 6.6.1, as the difference of total energies with and without a core hole, corrected on a surface for the hole's periodic images. Each functional takes the same structure, which r²SCAN+rVV10 in our DFT code relaxed, mostly from a learned potential's proposal. Each element's binding energies are tied to one measured line, so the functionals' agreement on their size shows little, and it's their changes between members that test them. The runs have a frozen core, and on our test molecules r²SCAN's 2p shifts of Al, Si, P and S were on average 6 to 7% larger than all-electron PySCF's, by up to 0.6 eV, and some metals' were off by as large a share or more. A small shift whose initial- and final-state parts nearly cancel can be off by a larger one. A member with unlike atoms of an element gives the sort that its note names. Unless the quantity names an element, that atom can be of another element from one member to the next, as the one that binds comes first. Outside metals each face has its own zero, its vacuum level, so a change of binding energy between faces includes that of their potentials, and spectra wouldn't show it as it stands. Members can differ in their site and coverage, and their own records have the known errors."], "members": [{"member": "0", "note": "2p3/2 of Ti in Br3Ti, bonded to 3 Br, and to 2 O of the surface; its own record has a doubt; its sort is unchecked against measurements", "r²SCAN": 463.02, "HSE06": 463.1, "PBEsol": 462.6}, {"member": "1", "note": "2p3/2 of Ti in Br2Ti, bonded to 2 Br, and to 2 O of the surface; its sort is unchecked against measurements", "r²SCAN": 462.89, "HSE06": 462.98, "PBEsol": 462.49}], "agreement": {"margin": 0.1, "all methods": {"on_each_member's_sign": {"agree": 2, "disagree": 0}, "on_each_pair's_order": {"agree": 1, "disagree": 0}}, "HSE06 against r²SCAN": {"on_each_member's_sign": {"agree": 2, "disagree": 0}, "on_each_pair's_order": {"agree": 1, "disagree": 0}, "mean_difference": 0.085, "mean_absolute_difference_as_percent_of_the_mean_size": 0.0, "mean_absolute_difference_in_changes_between_members_as_percent_of_their_mean_size": 7.7}, "PBEsol against r²SCAN": {"on_each_member's_sign": {"agree": 2, "disagree": 0}, "on_each_pair's_order": {"agree": 1, "disagree": 0}, "mean_difference": -0.41, "mean_absolute_difference_as_percent_of_the_mean_size": 0.1, "mean_absolute_difference_in_changes_between_members_as_percent_of_their_mean_size": 15.4}}}, {"quantity": "Br 3d5/2 binding energy from the clean face's vacuum level, in eV", "methods_and_checks": ["Plane-wave PAW DFT in VASP 6.6.1, as the difference of total energies with and without a core hole, corrected on a surface for the hole's periodic images. Each functional takes the same structure, which r²SCAN+rVV10 in our DFT code relaxed, mostly from a learned potential's proposal. Each element's binding energies are tied to one measured line, so the functionals' agreement on their size shows little, and it's their changes between members that test them. The runs have a frozen core, and on our test molecules r²SCAN's 2p shifts of Al, Si, P and S were on average 6 to 7% larger than all-electron PySCF's, by up to 0.6 eV, and some metals' were off by as large a share or more. A small shift whose initial- and final-state parts nearly cancel can be off by a larger one. A member with unlike atoms of an element gives the sort that its note names. Unless the quantity names an element, that atom can be of another element from one member to the next, as the one that binds comes first. Outside metals each face has its own zero, its vacuum level, so a change of binding energy between faces includes that of their potentials, and spectra wouldn't show it as it stands. Members can differ in their site and coverage, and their own records have the known errors."], "members": [{"member": "0", "note": "3d5/2 of Br in Br3Ti, bonded to Ti; the mean of 2 at 73.98 and 1 at 74.59 in r²SCAN; its own record has a doubt; its sort is unchecked against measurements", "r²SCAN": 74.18, "HSE06": 74.25, "PBEsol": 74.2}, {"member": "1", "note": "3d5/2 of Br in Br2Ti, bonded to Ti; its sort is unchecked against measurements", "r²SCAN": 74.68, "HSE06": 74.76, "PBEsol": 74.7}], "agreement": {"margin": 0.1, "all methods": {"on_each_member's_sign": {"agree": 2, "disagree": 0}, "on_each_pair's_order": {"agree": 1, "disagree": 0}}, "HSE06 against r²SCAN": {"on_each_member's_sign": {"agree": 2, "disagree": 0}, "on_each_pair's_order": {"agree": 1, "disagree": 0}, "mean_difference": 0.075, "mean_absolute_difference_as_percent_of_the_mean_size": 0.1, "mean_absolute_difference_in_changes_between_members_as_percent_of_their_mean_size": 2.0}, "PBEsol against r²SCAN": {"on_each_member's_sign": {"agree": 2, "disagree": 0}, "on_each_pair's_order": {"agree": 1, "disagree": 0}, "mean_difference": 0.02, "mean_absolute_difference_as_percent_of_the_mean_size": 0.0, "mean_absolute_difference_in_changes_between_members_as_percent_of_their_mean_size": 0.0}}}, {"quantity": "shift from the substrate's own line, of a surface atom that the species has changed, in eV", "methods_and_checks": ["Plane-wave PAW DFT in VASP 6.6.1, as the difference of total energies with and without a core hole, corrected on a surface for the hole's periodic images. Each functional takes the same structure, which r²SCAN+rVV10 in our DFT code relaxed, mostly from a learned potential's proposal. Each element's binding energies are tied to one measured line, so the functionals' agreement on their size shows little, and it's their changes between members that test them. The runs have a frozen core, and on our test molecules r²SCAN's 2p shifts of Al, Si, P and S were on average 6 to 7% larger than all-electron PySCF's, by up to 0.6 eV, and some metals' were off by as large a share or more. A small shift whose initial- and final-state parts nearly cancel can be off by a larger one. A member with unlike atoms of an element gives the sort that its note names. Unless the quantity names an element, that atom can be of another element from one member to the next, as the one that binds comes first. Outside metals each face has its own zero, its vacuum level, so a change of binding energy between faces includes that of their potentials, and spectra wouldn't show it as it stands. Members can differ in their site and coverage, and their own records have the known errors."], "members": [{"member": "0", "note": "1s of surface O bonded to Ti, and to Ti of the species; its own record has a doubt; its sort is unchecked against measurements", "r²SCAN": 0.12, "HSE06": 0.05, "PBEsol": 0.12}, {"member": "1", "note": "1s of surface O bonded to Ti, and to Ti of the species; its sort is unchecked against measurements", "r²SCAN": 0.37, "HSE06": 0.3, "PBEsol": 0.37}], "agreement": {"margin": 0.1, "all methods": {"on_each_member's_sign": {"agree": 1, "disagree": 0, "too_close_to_tell": 1}, "on_each_pair's_order": {"agree": 1, "disagree": 0}}, "HSE06 against r²SCAN": {"on_each_member's_sign": {"agree": 1, "disagree": 0, "too_close_to_tell": 1}, "on_each_pair's_order": {"agree": 1, "disagree": 0}, "mean_difference": -0.07, "mean_absolute_difference_as_percent_of_the_mean_size": 28.6, "mean_absolute_difference_in_changes_between_members_as_percent_of_their_mean_size": 0.0}, "PBEsol against r²SCAN": {"on_each_member's_sign": {"agree": 2, "disagree": 0}, "on_each_pair's_order": {"agree": 1, "disagree": 0}, "mean_difference": 0.0, "mean_absolute_difference_as_percent_of_the_mean_size": 0.0, "mean_absolute_difference_in_changes_between_members_as_percent_of_their_mean_size": 0.0}}}]}